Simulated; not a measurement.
{"property": "core-level binding energies and their shifts (XPS)", "surface": "hydroxylated wurtzite ZnO(0001), with 5.6 bridging OH per nm²", "species": "Mo(CO)6 (hexacarbonylmolybdenum), adsorbed whole. 1 of its C is bonded to 1 O of the surface; 2 of its O are each bonded to 1 Zn of the surface. Within the slab 5 Zn–O and 1 O–H bonds opened and 1 O–H bond formed.", "structure_from": "r²SCAN+rVV10 in our DFT code relaxed it, after a search with a learned potential. It's the lowest structure found in which the adsorbate stays whole, and its reactions, which may lead lower, weren't searched for. In that functional it lies at -1.51 eV from the clean slab and the free adsorbate.", "series": ["Core levels after adsorption of compounds of Mo on hydroxylated wurtzite ZnO(0001), with 5.6 bridging OH per nm², changing the ligands", "Core levels after adsorption of Mo(CO)6 on hydroxylated (0001) faces of semiconductors, changing the compound", "Core levels after adsorption of Mo(CO)6 on hydroxylated crystalline oxides, changing the oxide"], "slab": "The slab was cut from the bulk crystal, with 4 bilayers, of which the lowest 2 are held. It has one OH for every two top Zn, at places that were sought with the learned potential PET-MAD and ranked in r²SCAN+rVV10. Its back has H on half of the O, which fills its bands. Here its cell has 12 H, 60 O, 48 Zn, Mo and 6 C in all, on 1.08 nm², which makes 0.92 of the added species per nm². The slab is undoped, so the field of the crystal's spontaneous polarisation isn't screened by carriers.", "definition": "A binding energy is the energy that takes one electron out of that atom's core shell, with the other electrons relaxed and the nuclei held, as in the main line of an X-ray photoelectron spectrum (XPS). It counts from the clean face's vacuum level, with the substrate's own lines held where they are on the clean face, as spectra are aligned in practice. A measured spectrum counts from the sample's Fermi level, and so lies several eV lower, so it's the distances between the lines here, the substrate's included, that compare with one. A shift is this line less the other, so that a positive one is a higher binding energy. Its initial-state part is the change in the depth of the shell's Kohn–Sham level without a hole, and its final-state part is the rest, which is negative where the hole is better screened. Satellites, multiplets and vibrations are left out.", "method": "Plane-wave PAW DFT in VASP 6.6.1, in r²SCAN, HSE06 and PBEsol, all on that one structure, with a cutoff of 450 eV, real-space projectors, Gaussian smearing of 0.05 eV, the Γ point, and the Coulomb kernel cut off across the vacuum. The PAW files are H, O, Zn, Mo_sv and C. Each energy is the difference of two self-consistent total energies, with and without the hole (ΔSCF). The hole is spherical and has no spin, and the rest of the core is frozen. The runs have no spin. The electron leaves the slab. Our own classical correction turns the thin slab, with a hole in every cell, into a thick solid with one hole. It treats the hole as a charge in a layered dielectric (after Komsa and Pasquarello, Phys. Rev. Lett. 110, 095505, 2013), whose permittivity is the slab's own answer to a field in r²SCAN. With a hole the bands' fillings are held, with few or no empty bands, so VASP's warnings of too few bands and of their order are expected. The energy is minimised until a step gains under 3 meV, or for at most 16 steps (twice, if those still gain over 30), in PBEsol from the ground state's orbitals, and then in each other functional from the last one's. That aims at the state which grows out of the ground state, though where the hole pulls an empty level down, electrons can drift into it. Charges are Bader's, from critic2, and count the hole's own. They're only a rough guide to a shift, since a hole makes its atom's basin swell, and the border between two atoms of one element moves easily. So a species' gain of Bader electrons overstates what the hole draws from the slab, most of all where its atom is bonded to the surface. A bond here is a distance within about 0.4 Å of the sum of two covalent radii.", "scale": "", "known_errors": "Our lab check was on OH, water and small molecules on oxides, half of them on TiO₂. r²SCAN missed 14 measured shifts between two lines of one element in one sample by 0.30 eV on average, or 11% of their mean size (HSE06 by 0.31 eV and PBEsol by 0.29 eV), and by 1.1 at most, and had the right sign in 14 of the 14 of 0.2 eV or more. It missed 4 distances between lines of unlike elements by 0.34 eV on average, or 0.16% (HSE06 by 0.26 eV and PBEsol by 0.53 eV), and by 0.5 at most. That met our own marks. It had no case like this one, with such a species on this sort of substrate, so these values' errors may be larger. A transition metal's own line in a compound is less sure: r²SCAN missed 6 measured shifts of Ti, Cr, Fe and Co between gases by 0.45 eV on average, or 18% (HSE06 by 0.30 eV). The scale of Mo and Zn is set in a metallic crystal, and carries over to other materials less well. On such scales r²SCAN's binding energies of gases were off from measurements by -0.1 to +0.1 eV for Sn, -1.2 to -0.3 eV for Ti, -1.1 to -0.3 eV for Cr, +0.3 to +0.4 eV for Fe and +0.2 to +0.9 eV for Co (at most 0.3%), and no other element was tested. A distance between such a line and another element's has that error too, and shifts between like compounds should be surer. On the molecules by which we chose the PAW files, r²SCAN's shifts differed on average from those of all-electron PySCF, whose whole core relaxes, by 0.17 eV for Mo (3%; 4 molecules; 0.04 eV in the final-state part alone), 0.03 eV for O (2%; 8 molecules; 0.05 eV in the final-state part alone), 0.05 eV for C (1%; 10 molecules; 0.03 eV in the final-state part alone) and 0.14 eV for Zn (6%; 3 molecules; 0.29 eV in the final-state part alone). In tests on a few insulators and semiconductors, a line moved by 0.03 eV on average and 0.16 at most with the holes twice as far apart, at the same coverage (21 holes, in PBEsol); by 0.03 eV on average and 0.10 at most with a thicker slab (9 holes, in PBEsol); by 0.01 eV on average and 0.08 at most with a finer k-mesh (15 holes, in PBEsol); by 0.03 eV on average and 0.13 at most with a cutoff of 600 eV and exact projectors (9 holes, in r²SCAN). Between our thin slabs of one compound, the distance of the substrate's own lines from each other varies by up to about 0.4 eV (0.7 in SrTiO₃). No shift of a surface species from a free molecule was checked against measurements, and such a one also has the error of the face's vacuum level. The lines are for this coverage, and include the field of the species in the other cells. In three PBEsol tests outside metals, a quarter of the coverage moved a line by 0.14 to 0.37 eV, or 14 to 27% of the species' change to the vacuum level. A line also depends on its structure: bonds 0.02 Å shorter moved one molecule's Hf 4f by 0.22 eV.", "not_calculated": "The lines of 1 further sort of atom in or beside the species.", "substrate": {"about": "Its own lines are of a hole on one atom near the clean slab's middle, which is only 5 Å under its outermost atoms, moved by their initial-state shifts to the mean of that element's atoms there.", "doubt": "This polar slab has a field of its own, which tilted the inner levels by about 0.14 eV a bilayer in a PBEsol test of one ending. That lowers the top's lines against the substrate's own by roughly 0.2 eV, which isn't taken out, and can be most of a shift.", "binding_energy_eV": {"Zn 2p3/2": {"r²SCAN": 1024.07, "HSE06": 1024.06, "PBEsol": 1024.09}, "O 1s": {"r²SCAN": 533.28, "HSE06": 533.11, "PBEsol": 533.52}}, "standard_deviation_of_those_atoms'_levels_in_r²SCAN_eV": {"Zn": 0.13, "O": 0.07}, "electronic_permittivity_in_the_slab's_middle_in_r²SCAN": 4.6, "change_of_the_vacuum_level_from_the_clean_face's_in_r²SCAN_eV": 2.22}, "lines": [{"line": "Mo 3d5/2", "atom": "Mo1", "which_is": "Mo in Mo(CO)6, bonded to 6 C", "atoms_like_it_with_itself": 1, "bond_lengths_ang": {"C": [1.98, 2.02, 2.04, 2.05, 2.06, 2.24]}, "height_over_the_clean_face's_outermost_heavy_atom_ang": 2.6, "binding_energy_eV": {"r²SCAN": 231.05, "HSE06": 231.08, "PBEsol": 230.99}, "shifts": [{"from": "free Mo(CO)6's Mo bonded to 6 C", "eV": {"r²SCAN": -3.79, "HSE06": -3.77, "PBEsol": -3.8}, "initial-state_part_in_r²SCAN_eV": -2.61, "final-state_part_in_r²SCAN_eV": -1.18}], "in_r²SCAN": {"bader_charge_without_and_with_the_hole_e": [1.39, 1.08], "species'_gain_of_bader_electrons_with_the_hole": 0.18, "correction_for_the_hole's_images_already_included_eV": 3.49}}, {"line": "O 1s", "atom": "O2", "which_is": "O in Mo(CO)6, bonded to C, and to Zn of the surface", "atoms_like_it_with_itself": 1, "bond_lengths_ang": {"C": [1.3], "surface Zn": [2.07]}, "height_over_the_clean_face's_outermost_heavy_atom_ang": 0.2, "binding_energy_eV": {"r²SCAN": 533.98, "HSE06": 533.84, "PBEsol": 534.14}, "shifts": [{"from": "the substrate's own line", "eV": {"r²SCAN": 0.7, "HSE06": 0.73, "PBEsol": 0.61}, "initial-state_part_in_r²SCAN_eV": 0.2, "final-state_part_in_r²SCAN_eV": 0.5}, {"from": "free Mo(CO)6's O bonded to C", "eV": {"r²SCAN": -5.81, "HSE06": -5.95, "PBEsol": -5.66}, "initial-state_part_in_r²SCAN_eV": -4.43, "final-state_part_in_r²SCAN_eV": -1.38}], "in_r²SCAN": {"bader_charge_without_and_with_the_hole_e": [-1.29, -0.79], "species'_gain_of_bader_electrons_with_the_hole": 0.28, "correction_for_the_hole's_images_already_included_eV": 3.26}}, {"line": "O 1s", "atom": "O3", "which_is": "O in Mo(CO)6, bonded to C, and to Zn of the surface", "atoms_like_it_with_itself": 1, "bond_lengths_ang": {"C": [1.17], "surface Zn": [2.27]}, "height_over_the_clean_face's_outermost_heavy_atom_ang": 0.7, "binding_energy_eV": {"r²SCAN": 536.13, "HSE06": 536.07, "PBEsol": 536.14}, "shifts": [{"from": "the substrate's own line", "eV": {"r²SCAN": 2.86, "HSE06": 2.96, "PBEsol": 2.62}, "initial-state_part_in_r²SCAN_eV": 2.43, "final-state_part_in_r²SCAN_eV": 0.43}, {"from": "free Mo(CO)6's O bonded to C", "eV": {"r²SCAN": -3.65, "HSE06": -3.72, "PBEsol": -3.65}, "initial-state_part_in_r²SCAN_eV": -2.2, "final-state_part_in_r²SCAN_eV": -1.45}], "in_r²SCAN": {"bader_charge_without_and_with_the_hole_e": [-1.24, -0.77], "species'_gain_of_bader_electrons_with_the_hole": 0.16, "correction_for_the_hole's_images_already_included_eV": 3.41}}, {"line": "C 1s", "atom": "C4", "which_is": "C in Mo(CO)6, bonded to O and Mo, and to O of the surface", "atoms_like_it_with_itself": 1, "bond_lengths_ang": {"O": [1.3], "Mo": [2.24], "surface O": [1.28]}, "height_over_the_clean_face's_outermost_heavy_atom_ang": 1.0, "doubt": "Its energy was slow to settle, probably as electrons drifted into a level that the hole pulls down. So every functional's value may include some or all of that transfer, and a measured line may be split, or lie higher. ", "binding_energy_eV": {"r²SCAN": 289.71, "HSE06": 289.93, "PBEsol": 289.78}, "shifts": [{"from": "free Mo(CO)6's C bonded to O and Mo", "eV": {"r²SCAN": -3.69, "HSE06": -3.83, "PBEsol": -3.62}, "initial-state_part_in_r²SCAN_eV": -2.21, "final-state_part_in_r²SCAN_eV": -1.48}], "in_r²SCAN": {"bader_charge_without_and_with_the_hole_e": [1.28, 0.4], "species'_gain_of_bader_electrons_with_the_hole": 0.8, "correction_for_the_hole's_images_already_included_eV": 3.35}}, {"line": "O 1s", "atom": "O5", "which_is": "O in Mo(CO)6, bonded to C", "atoms_like_it_with_itself": 1, "bond_lengths_ang": {"C": [1.15]}, "height_over_the_clean_face's_outermost_heavy_atom_ang": 4.7, "binding_energy_eV": {"r²SCAN": 535.78, "HSE06": 535.77, "PBEsol": 535.81}, "shifts": [{"from": "the substrate's own line", "eV": {"r²SCAN": 2.5, "HSE06": 2.66, "PBEsol": 2.29}, "initial-state_part_in_r²SCAN_eV": 1.8, "final-state_part_in_r²SCAN_eV": 0.7}, {"from": "free Mo(CO)6's O bonded to C", "eV": {"r²SCAN": -4.01, "HSE06": -4.02, "PBEsol": -3.98}, "initial-state_part_in_r²SCAN_eV": -2.83, "final-state_part_in_r²SCAN_eV": -1.18}], "in_r²SCAN": {"bader_charge_without_and_with_the_hole_e": [-1.16, -0.7], "species'_gain_of_bader_electrons_with_the_hole": 0.17, "correction_for_the_hole's_images_already_included_eV": 3.6}}, {"line": "O 1s", "atom": "O6", "which_is": "O in Mo(CO)6, bonded to C", "atoms_like_it_with_itself": 3, "bond_lengths_ang": {"C": [1.15]}, "height_over_the_clean_face's_outermost_heavy_atom_ang": 3.7, "binding_energy_eV": {"r²SCAN": 536.29, "HSE06": 536.31, "PBEsol": 536.28}, "shifts": [{"from": "the substrate's own line", "eV": {"r²SCAN": 3.01, "HSE06": 3.19, "PBEsol": 2.75}, "initial-state_part_in_r²SCAN_eV": 2.29, "final-state_part_in_r²SCAN_eV": 0.72}, {"from": "free Mo(CO)6's O bonded to C", "eV": {"r²SCAN": -3.5, "HSE06": -3.49, "PBEsol": -3.52}, "initial-state_part_in_r²SCAN_eV": -2.33, "final-state_part_in_r²SCAN_eV": -1.17}], "in_r²SCAN": {"bader_charge_without_and_with_the_hole_e": [-1.16, -0.69], "species'_gain_of_bader_electrons_with_the_hole": 0.18, "range_of_the_like_atoms'_initial-state_shifts_from_this_one_eV": [-0.05, 0.1], "correction_for_the_hole's_images_already_included_eV": 3.53}}, {"line": "C 1s", "atom": "C7", "which_is": "C in Mo(CO)6, bonded to O and Mo", "atoms_like_it_with_itself": 5, "bond_lengths_ang": {"O": [1.15], "Mo": [2.05]}, "height_over_the_clean_face's_outermost_heavy_atom_ang": 3.4, "binding_energy_eV": {"r²SCAN": 289.75, "HSE06": 290.14, "PBEsol": 289.74}, "shifts": [{"from": "free Mo(CO)6's C bonded to O and Mo", "eV": {"r²SCAN": -3.65, "HSE06": -3.62, "PBEsol": -3.66}, "initial-state_part_in_r²SCAN_eV": -2.34, "final-state_part_in_r²SCAN_eV": -1.31}], "in_r²SCAN": {"bader_charge_without_and_with_the_hole_e": [0.9, 0.34], "species'_gain_of_bader_electrons_with_the_hole": 0.2, "range_of_the_like_atoms'_initial-state_shifts_from_this_one_eV": [-0.42, 0.13], "correction_for_the_hole's_images_already_included_eV": 3.49}}, {"line": "Zn 2p3/2", "atom": "Zn8", "which_is": "surface Zn bonded to 3 O, and to O of the species", "atoms_like_it_with_itself": 2, "bond_lengths_ang": {"O": [1.94, 1.94, 1.98], "species O": [2.07]}, "height_over_the_clean_face's_outermost_heavy_atom_ang": -1.4, "binding_energy_eV": {"r²SCAN": 1024.29, "HSE06": 1024.29, "PBEsol": 1024.27}, "shifts": [{"from": "the substrate's own line", "eV": {"r²SCAN": 0.22, "HSE06": 0.23, "PBEsol": 0.19}, "initial-state_part_in_r²SCAN_eV": 0.18, "final-state_part_in_r²SCAN_eV": 0.04}], "in_r²SCAN": {"bader_charge_without_and_with_the_hole_e": [1.29, 1.87], "range_of_the_like_atoms'_initial-state_shifts_from_this_one_eV": [0.0, 0.3], "correction_for_the_hole's_images_already_included_eV": 3.1}}, {"line": "O 1s", "atom": "O9", "which_is": "surface O bonded to Zn, and to C of the species", "atoms_like_it_with_itself": 1, "bond_lengths_ang": {"Zn": [2.01], "species C": [1.28]}, "hydrogen_bonds": ["accepted from O, 1.93 Å from the H"], "height_over_the_clean_face's_outermost_heavy_atom_ang": 0.7, "binding_energy_eV": {"r²SCAN": 534.29, "HSE06": 534.17, "PBEsol": 534.45}, "shifts": [{"from": "the substrate's own line", "eV": {"r²SCAN": 1.02, "HSE06": 1.06, "PBEsol": 0.93}, "initial-state_part_in_r²SCAN_eV": 0.42, "final-state_part_in_r²SCAN_eV": 0.6}], "in_r²SCAN": {"bader_charge_without_and_with_the_hole_e": [-1.26, -0.76], "correction_for_the_hole's_images_already_included_eV": 3.28}}, {"line": "O 1s", "atom": "O10", "which_is": "surface O bonded to 2 H and Zn", "atoms_like_it_with_itself": 1, "bond_lengths_ang": {"H": [0.98, 1.0], "Zn": [2.02]}, "hydrogen_bonds": ["donated to O, 1.93 Å from the H", "donated to O, 1.69 Å from the H"], "height_over_the_clean_face's_outermost_heavy_atom_ang": 0.7, "binding_energy_eV": {"r²SCAN": 536.06, "HSE06": 536.02, "PBEsol": 536.01}, "shifts": [{"from": "the substrate's own line", "eV": {"r²SCAN": 2.78, "HSE06": 2.9, "PBEsol": 2.49}, "initial-state_part_in_r²SCAN_eV": 0.94, "final-state_part_in_r²SCAN_eV": 1.84}], "in_r²SCAN": {"bader_charge_without_and_with_the_hole_e": [-1.33, null], "correction_for_the_hole's_images_already_included_eV": 3.22}}, {"line": "Zn 2p3/2", "atom": "Zn11", "which_is": "surface Zn bonded to 4 O", "atoms_like_it_with_itself": 3, "bond_lengths_ang": {"O": [1.96, 1.96, 1.97, 2.02]}, "height_over_the_clean_face's_outermost_heavy_atom_ang": -1.3, "binding_energy_eV": {"r²SCAN": 1024.44, "HSE06": 1024.49, "PBEsol": 1024.41}, "shifts": [{"from": "the substrate's own line", "eV": {"r²SCAN": 0.37, "HSE06": 0.43, "PBEsol": 0.32}, "initial-state_part_in_r²SCAN_eV": 0.11, "final-state_part_in_r²SCAN_eV": 0.26}], "in_r²SCAN": {"bader_charge_without_and_with_the_hole_e": [1.3, 1.89], "range_of_the_like_atoms'_initial-state_shifts_from_this_one_eV": [-0.05, 0.02], "correction_for_the_hole's_images_already_included_eV": 3.09}}], "agreement_of_the_functionals": {"shifts_whose_sign_they_agree_on": 15, "shifts_whose_sign_they_disagree_on": 0, "their_mean_span": "0.18 eV, or 6% of the shifts' mean size"}, "clean_face's_top_atoms'_binding_energies_in_r²SCAN_eV": ["O bonded to H and 3 Zn, 0.0 Å deep: 534.63", "Zn bonded to 5 O, 1.1 Å deep: 1024.53", "Zn bonded to 4 O, 1.4 Å deep: 1024.38", "O bonded to 4 Zn, 1.7 Å deep: 533.29", "O bonded to 4 Zn, 2.1 Å deep: 533.06"], "structure": {"about": "In Å, with z along the outward normal. The atoms with lines are numbered, and the rest of the species and the slab's nearest atoms follow.", "cell_ang": [[11.174, 0.0, 0.0], [-5.587, 9.677, 0.0], [0.0, 0.0, 26.0]], "atoms": ["Mo1 0.00 0.00 0.00", "O2 1.48 -1.22 -2.40", "O3 -0.43 2.43 -1.94", "C4 1.54 -0.19 -1.62", "O5 -2.34 0.30 2.14", "O6 1.80 -2.40 1.10", "C7 1.10 -1.54 0.79", "Zn8 0.14 -1.08 -3.96", "O9 2.40 0.72 -1.91", "O10 2.87 3.50 -1.91", "Zn11 2.95 3.72 -3.92", "C -1.03 -1.46 -0.95", "O -1.50 -2.39 -1.45", "C -0.45 1.53 -1.18", "C -1.48 0.18 1.39", "C 1.20 1.31 1.04", "O 1.88 2.03 1.61", "H 2.53 2.62 -1.64", "H 2.20 4.22 -1.75", "O -1.76 -1.08 -4.33", "O 0.99 -2.66 -4.69", "O 3.88 2.07 -4.42", "O 3.83 5.43 -4.31", "O 1.08 3.72 -4.54", "O 1.03 0.58 -4.57", "Zn 2.89 0.45 -3.84", "Zn 0.02 2.16 -4.14", "Zn 2.74 -2.81 -3.78", "Zn 2.69 7.00 -3.61", "O 1.44 5.62 -2.33", "H 1.59 8.73 -1.64", "O -1.86 2.11 -4.46", "H 1.67 -4.11 -1.67", "O 1.67 8.65 -2.59", "Zn -1.77 -1.10 -6.31", "O 3.83 -1.21 -4.34", "Zn 3.83 5.39 -6.33", "O 1.77 -4.26 -2.62", "Zn 3.84 2.10 -6.42", "O 2.93 3.75 -7.04", "Zn 1.01 0.52 -6.54"]}, "run_times": ["the ground state of a slab in VASP, in PBEsol and then r²SCAN and then HSE06, with its answer to a field (127 atoms): 2,440 s on 16 vCPUs (Intel Xeon).", "a core hole of a slab in VASP, in PBEsol and then r²SCAN and then HSE06, 11 runs (127 atoms): 1,294 to 2,420 s each on 16 vCPUs (AMD EPYC, Intel Xeon)."]}